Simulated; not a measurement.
{"formula": "Ca2H3I", "space_group": "P-3m1", "property": "refractive index and optical absorption", "method": {"name": "r²SCAN by independent particles, moved to HSE06's gap, without excitons, local fields, phonons or spin–orbit coupling", "program": "dft", "known_error": "In our tests on 54 crystals with direct gaps over 1.2 eV, it missed the refractive index measured below the gap by 3% on average, while Abbe numbers were about a quarter too high, and absorption near the edge was often only half the measured."}, "notes": ["If p, d or f levels of I form a band edge, spin–orbit coupling mixes them, which can shrink the spread between polarisations.", "The onsets share the error of HSE06's gap. In our tests on 150 semiconductors to which it gave 1 to 4 eV, HSE06 missed the measured gap by 0.3 eV on average, and was up to about 1 eV too narrow in ionic ones.", "The remaining notes are on the crystal's structure and ground state.", "The gap in r²SCAN is typically 20 to 30% too narrow, by our tests."], "caution": "Some of these results are doubtful; see the notes after them.", "structure": {"cell": {"a": 3.992, "c": 7.266}, "sites": [["Ca", "2d", "1/3", "2/3", 0.1724], ["H", "1a", 0, 0, 0], ["H", "2d", "1/3", "2/3", 0.8593], ["I", "1b", 0, 0, 0.5]], "relaxed_in": "r²SCAN", "starting_structure": "a calculated one, made by putting other elements into a structure from the Materials Project or the Crystallography Open Database and relaxing it with the learned potential PET-OMat"}, "values": {"refractive_index_at_long_wavelengths": 2.13, "electronic_permittivity": 4.53, "refractive_index_at_589_nm": 2.23, "refractive_index_at_589_nm_by_polarisation": {"across c": 2.26, "along c": 2.17}, "birefringence_at_long_wavelengths": 0.047, "birefringence_at_589_nm": 0.089, "abbe_number": null, "onset_of_direct_absorption_at_1_per_μm_eV": 3.17, "onset_above_band_gap_eV": 0.8, "onset_of_direct_absorption_at_10_per_μm_eV": 3.42, "direct_absorption_at_589_nm_per_μm": 0, "efficiency_of_an_ideal_solar_cell_0.5_μm_thick_by_direct_absorption_percent": 2.1}, "ground_state": {"method": "r²SCAN", "program": "dft", "energy_above_hull_meV_per_atom": 33, "magnetic_order": "none"}, "notes_on_the_results": {"notes": ["Every transition is moved up by 0.60 eV, which makes the least direct gap 3.17 eV, as in HSE06. The band gap in HSE06 is 2.38 eV, and without phonons nothing is absorbed between the two.", "The transition across r²SCAN's least direct gap, at A, is allowed: its Kane energy 2|p|²/m is 9.18 eV, as a mean over polarisations (14 across c and 0.00 along c). That is summed over the 2 transitions within about 0.03 eV of the lowest.", "Some polarisation reaches 1 per μm at 3.17 eV, and at 3.76 eV all of them do, a spread of 0.59 eV. By axis, it is first reached at 3.17 eV across c and 3.76 eV along c.", "Up to 10 eV, the mean ε₂, smoothed by 0.1 eV, has a peak of 12 at 6.7 eV.", "The mean index rises by 0.0910 from 656 to 486 nm, for an Abbe number of 13.5, which doesn't count, since with phonons the crystal would absorb some of that light across its indirect gap.", "Sunlight (AM1.5G) offers 7.8 mA/cm² above the band gap of 2.38 eV, of which a film 500 nm thick on a mirror, with no reflection at its front, absorbs 1.1 by direct transitions. With only the radiative loss of a perfect absorber with that gap, a film's efficiency would be 2.1%. With so indirect a gap a real film also absorbs with a phonon's help, as silicon does, and could be far more efficient."]}, "run_times": {"this_property": ["HSE06 single point with band energies (6 atoms, 144 k-points, bands at 2 k-points): 8 s on 16 vCPUs (AMD EPYC).", "r²SCAN single point with independent-particle optics (6 atoms, 196 k-points, 52 bands, k·p interpolation between the k-points): 26 s on 4 vCPUs (Intel Xeon).", "r²SCAN single point with independent-particle optics (6 atoms, 196 k-points, 1 k-point for the optics, 21 empty bands): 7 s on 4 vCPUs (Intel Xeon).", "Together these used 4.3 vCPU-minutes."]}}